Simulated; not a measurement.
{"formula": "Cs3ClF6", "space_group": "Immm", "property": "effective masses", "method": {"name": "r²SCAN without spin–orbit coupling or phonons, as the bare bands' conductivity masses, averaged over each edge's carriers at 300 K", "program": "The DFT code and BoltzTraP2 26.3.1"}, "notes": ["A carrier's mass is the harmonic mean over directions.", "The distance to the next band is the least at one k-point, among the states within 0.1 eV of the edge.", "Values are capped at 50 mₑ. A heavier mass is only rough, and the interpolation's noise can make it far too light.", "Coordinates of k are in the reciprocal axes of the conventional cell.", "The remaining notes are on the crystal's structure and ground state.", "The gap of a halide in r²SCAN is typically 25 to 35% too narrow, by our tests."], "caution": "Some of these results are doubtful; see the notes after them.", "values": {"electron_mass_mₑ": 6.6, "electron_masses_by_direction_mₑ": {"along b": 2.7, "along c": 15, "along a": "over 50"}, "electron_density_of_states_mass_mₑ": 10, "effective_density_of_conduction_states_at_300_K_per_cm3": 7.9e+20, "conduction_bottom_at": "zone-boundary point k = (0, 0, 1)", "distance_to_the_next_conduction_band_eV": 0.04, "hole_mass_mₑ": 16, "hole_masses_by_direction_mₑ": {"along a": 7.2, "along c": 36, "along b": 41}, "hole_density_of_states_mass_mₑ": 18, "effective_density_of_valence_states_at_300_K_per_cm3": 1.9e+21, "valence_top_at": "near k = (0.4, 0, 0)", "distance_to_the_next_valence_band_eV": 0.0}, "structure": {"cell": {"a": 4.996, "b": 6.051, "c": 15.019}, "sites": [["Cs", "2a", 0, 0, 0], ["Cs", "4j", 0.5, 0, 0.2785], ["Cl", "2c", 0.5, 0.5, 0], ["F", "4i", 0, 0, 0.1886], ["F", "8l", 0, 0.2124, 0.4149]], "relaxed_in": "r²SCAN", "starting_structure": "a calculated one from the Alexandria database"}, "ground_state": {"method": "r²SCAN", "program": "dft", "energy_above_hull_meV_per_atom": 16, "magnetic_order": "none"}, "notes_on_the_results": {"notes": ["Electrons, whose edge lies at the zone-boundary point k = (0, 0, 1): 2.68 mₑ along b, 15.1 along c and 85 along a, with a harmonic mean of 6.64. Their density-of-states mass, with all bands and valleys, is 10.0 mₑ. At the edge's own wavevector, the next band lies 0.23 eV higher. Among the states within 0.1 eV of the edge, that vertical distance falls to about 0.04 eV.", "The remaining notes are on the crystal's structure and ground state.", "The crystal's relaxation began in space group P2_1/c with 20 atoms in the primitive cell, and ended within 0.03 Å of the higher symmetry of space group Immm."], "on_the_method": {"known_error": "We have no test on bands as narrow as its electrons' and holes', whose masses depend strongly on the functional, and whose real carriers often hop as small polarons."}}, "run_times": {"this_property": ["r²SCAN single point with band energies, 2 runs (10 atoms, 48 k-points): 10 s (bands at 1 k-point) and 20 s (bands at 48 k-points) on 4 vCPUs (Intel Xeon).", "r²SCAN single point with band energies, 4 runs (10 atoms, 48 k-points): from 14 s (bands at 285 k-points) to 32 s (bands at 320 k-points) on 16 vCPUs (Intel Xeon), summing to 88 s.", "BoltzTraP2, band interpolation and Boltzmann transport (10 atoms, 8 bands, 488 irreducible k-points): 8 s on 4 vCPUs (AMD EPYC).", "Together these used 26 vCPU-minutes."]}}